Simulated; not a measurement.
{"material": "amorphous SiO₂/largely crystalline HfO₂ with an oxide layer of 50% B and 50% V", "family": "dipole layers between amorphous silica and largely crystalline hafnia", "design": {"dopant": "B", "codopant": "V", "share": 50}, "added_cations_1e14_per_cm2": {"B": 3.63, "V": 3.63}, "method": "Learned potentials made this structure. NEP89 quenched the two films, and PET-MAD relaxed them, and then, with every mass set to 25 u, melted the middle of the stack at 5000 K, held it at 3200 K for 4.5 ps, cooled it to 1400 K in 9 ps and then to 100 K, and relaxed it. r²SCAN at 500 eV (PAW, Γ point, dipole correction) then relaxed it for up to 12 steps, towards 0.12 eV/Å. Atoms tagged 0 stayed where the potentials put them, and those tagged 2 moved as one body. The undoped stacks' and crystalline oxides' values were calculated beforehand in the DFT code, with the same PAW files. A threshold shift is the vacuum step of a blank, which is the same stack with a layer of HfO₂, less this stack's.", "check_against_measurements": "This method missed its check: for six elements, differences between mean shifts were 0.32 V off, where 0.25 was allowed and predicting no change gives 0.44. That supports a large change's direction, and not its size. The other quantities are unchecked. No measured shift was compared for B. No measured shift was compared for V.", "limits": "There is no silicon channel, gate metal or fixed charge, and the layer was put at the interface by hand. The potentials have no explicit long-range electrostatics. PET-MAD's energies favour large dipoles more than r²SCAN's do, so it probably exaggerates differences between layers. The slab's free faces can set its gap. The melt's height is fixed by an assumed volume for each oxide, which the added thickness mostly repeats.", "note": "This is one small glass. Its step scatters from glass to glass by 0.6 to 1.2 V, depending on the layer, so only the mean of many is a prediction. A state's shares are as the DFT code divides it among the atoms, and another division would give other shares.", "zero_of_the_shifts": "The blank only adds HfO₂ to HfO₂, which should shift nothing, yet its vacuum step lies 0.26 ± 0.05 V from that of the stack with no layer, for an unknown cause. So the zero of these shifts is unsure by about that much, and those from the blank were mostly more negative than the measured ones. This layer's mean shift is negative from the blank and positive from the stack with no layer, so the calculation doesn't show which way it moves a threshold.", "threshold_shift_of_all_cells_V": {"mean": -0.164, "standard_error": 0.074, "cells": 119, "mean_from_the_stack_with_no_layer": 0.111}, "r2SCAN": {"vacuum_step_hafnia_less_silica_eV": -0.639, "slab_gap_eV": 1.764, "highest_filled_state_shares": {"Si": 0.0, "O": 0.95, "Hf": 0.05, "B": 0.0, "V": 0.0}, "lowest_empty_state_shares": {"Si": 0.02, "O": 0.29, "Hf": 0.01, "B": 0.0, "V": 0.69}, "threshold_shift_V": -1.055, "largest_force_left_eV_per_angstrom": 0.044, "dopants": {"B": {"effective_coordination_number": 2.99, "oxygen_bond_angstrom": 1.369, "share_of_its_oxygens_on_Si": 0.45, "share_of_its_oxygens_on_Hf": 0.45}, "V": {"effective_coordination_number": 3.78, "oxygen_bond_angstrom": 1.719, "share_of_its_oxygens_on_Si": 0.31, "share_of_its_oxygens_on_Hf": 0.69}}, "Si_O_Si_bridges": 42, "oxygens_on_one_Si": 12, "O_O_bonds": 0}, "structure_from_the_learned_potentials": {"cell_angstrom": [10.5, 10.5, 29.0], "elements": "Si O O O O O Si O O O O O Si Si O Si O O O Si O O O Si O Si Si Si O O Si Si O Si Si Si O O O Si Si O Si O O Si O O O O O Si O Si O O O O Si O Si O Si O O O O O O O O O O O O O O O Hf Hf O O O O O Hf Hf Hf Hf O O O O O O O Hf O Hf Hf O Hf O Hf Hf O O O O O Hf O O O O O O Hf O O O Hf O O Hf Hf O Hf O O Hf O Hf Hf O Hf O O O O O O Hf Hf O O O O B V O O V O O V O O V B O O O O O O B B", "tags": "110111110011111110000100100001110110001000001000001010101010001011100111111222121221212111212211212222212221112112122112121111122212212211122211111111111111111111111111", "positions_angstrom": [[0.36, 1.456, 11.692], [0.964, 4.892, 12.336], [5.498, 1.942, 7.65], [5.568, 6.903, 11.551], [7.634, 9.608, 12.109], [3.697, 7.829, 9.862], [2.534, 6.931, 9.239], [5.843, 0.248, 13.676], [8.62, 5.064, 6.551], [3.021, 6.167, 7.857], [2.015, 1.598, 11.826], [9.328, 8.416, 13.23], [5.13, 8.124, 10.55], [6.176, 2.766, 11.52], [1.215, 0.195, 16.297], [6.317, 3.901, 14.337], [10.137, 4.403, 10.117], [2.45, 4.68, 5.648], [6.457, 4.384, 7.88], [3.416, 8.642, 6.112], [3.221, 0.674, 7.29], [8.158, 5.726, 9.185], [1.993, 8.897, 6.908], [6.089, 3.212, 6.828], [2.023, 2.324, 16.753], [8.752, 9.887, 7.173], [2.376, 6.126, 6.342], [6.188, 8.374, 7.663], [5.011, 3.895, 5.825], [3.682, 1.449, 9.715], [1.146, 4.68, 10.696], [3.124, 2.4, 10.904], [9.232, 0.253, 5.873], [8.5, 4.704, 10.387], [10.148, 9.669, 13.86], [0.744, 7.982, 7.434], [3.233, 3.182, 7.643], [9.786, 8.64, 7.345], [1.139, 7.725, 8.965], [7.53, 5.58, 7.667], [8.826, 3.444, 6.452], [0.48, 1.343, 7.491], [0.002, 1.269, 5.931], [3.533, 9.895, 5.081], [2.029, 5.954, 10.386], [3.462, 3.5, 6.044], [7.404, 2.807, 5.981], [4.726, 8.61, 7.045], [8.807, 0.345, 8.492], [3.287, 2.171, 5.137], [6.348, 5.365, 13.665], [3.953, 1.818, 8.192], [2.128, 3.496, 10.261], [2.821, 0.724, 5.684], [4.53, 3.071, 11.445], [9.991, 2.781, 5.524], [6.377, 1.198, 11.198], [9.069, 2.975, 7.994], [5.811, 6.818, 13.192], [6.768, 6.92, 7.245], [9.789, 1.638, 8.551], [0.836, 6.633, 6.504], [6.204, 10.385, 12.145], [7.237, 9.408, 6.999], [5.055, 9.462, 11.456], [10.362, 1.574, 10.12], [8.674, 5.236, 11.952], [3.229, 7.18, 5.431], [1.272, 0.677, 5.17], [1.059, 9.145, 14.473], [7.267, 3.61, 10.58], [6.138, 8.398, 9.29], [8.805, 1.877, 20.321], [3.748, 5.461, 20.134], [6.603, 7.251, 18.19], [10.05, 5.419, 23.869], [1.993, 5.425, 23.909], [7.561, 3.677, 22.101], [6.72, 2.158, 17.28], [0.845, 0.17, 23.489], [6.048, 9.103, 19.836], [10.088, 3.669, 21.912], [1.994, 8.919, 23.909], [3.562, 8.819, 20.289], [4.795, 5.431, 23.85], [9.572, 0.128, 19.48], [3.426, 8.924, 22.374], [9.901, 3.448, 19.598], [1.973, 5.155, 18.328], [5.323, 6.035, 16.25], [4.796, 1.93, 23.852], [0.65, 9.272, 19.424], [10.087, 7.171, 21.913], [4.836, 7.176, 21.892], [2.915, 5.5, 16.511], [6.046, 1.71, 19.126], [8.678, 5.427, 22.397], [5.744, 8.975, 16.162], [8.678, 1.927, 22.396], [0.846, 7.172, 23.491], [7.563, 7.179, 22.101], [6.086, 0.179, 23.484], [4.795, 8.928, 23.848], [9.338, 3.815, 16.329], [0.847, 3.671, 23.491], [2.307, 0.171, 22.091], [4.835, 3.674, 21.896], [1.492, 6.914, 19.095], [9.106, 5.397, 20.066], [8.568, 2.866, 17.954], [6.088, 3.678, 23.484], [10.381, 2.18, 15.791], [7.387, 3.401, 15.463], [7.235, 5.429, 23.913], [8.011, 5.307, 17.078], [2.31, 3.674, 22.094], [10.05, 8.927, 23.868], [5.182, 7.291, 19.709], [0.127, 4.578, 17.679], [1.997, 1.92, 23.908], [3.988, 7.572, 18.051], [6.088, 7.179, 23.481], [3.744, 9.787, 15.038], [8.83, 8.914, 20.333], [2.416, 8.805, 18.604], [4.114, 7.8, 15.906], [0.49, 1.536, 19.076], [3.427, 1.924, 22.377], [7.238, 1.93, 23.919], [7.559, 0.18, 22.102], [5.0, 3.894, 19.719], [7.235, 8.93, 23.914], [3.426, 5.426, 22.376], [2.365, 2.021, 18.689], [2.307, 7.174, 22.089], [8.677, 8.93, 22.395], [1.41, 3.746, 19.653], [5.75, 3.93, 17.67], [5.038, 1.279, 16.37], [4.834, 0.177, 21.895], [10.055, 1.921, 23.865], [10.086, 0.167, 21.91], [10.172, 7.45, 19.851], [4.922, 0.164, 19.822], [7.433, 0.639, 16.173], [9.128, 10.352, 17.57], [7.074, 7.781, 13.514], [6.365, 5.435, 19.803], [8.647, 0.036, 16.296], [7.796, 6.141, 18.48], [3.731, 2.049, 20.276], [2.144, 8.533, 16.51], [5.258, 10.422, 15.348], [9.146, 7.224, 18.242], [10.04, 2.691, 12.473], [9.91, 4.378, 12.874], [4.825, 3.752, 15.054], [3.529, 3.76, 18.218], [4.49, 4.648, 16.526], [1.505, 9.502, 15.719], [9.748, 4.728, 14.468], [10.446, 0.196, 12.608], [9.26, 10.171, 15.108], [4.497, 7.225, 14.019], [6.571, 2.949, 13.065], [3.302, 0.163, 18.501], [1.02, 1.579, 16.224], [8.002, 8.58, 12.942]]}, "structure_after_r2SCAN": {"cell_angstrom": [10.5, 10.5, 29.0], "elements": "Si O O O O O Si O O O O O Si Si O Si O O O Si O O O Si O Si Si Si O O Si Si O Si Si Si O O O Si Si O Si O O Si O O O O O Si O Si O O O O Si O Si O Si O O O O O O O O O O O O O O O Hf Hf O O O O O Hf Hf Hf Hf O O O O O O O Hf O Hf Hf O Hf O Hf Hf O O O O O Hf O O O O O O Hf O O O Hf O O Hf Hf O Hf O O Hf O Hf Hf O Hf O O O O O O Hf Hf O O O O B V O O V O O V O O V B O O O O O O B B", "tags": "110111110011111110000100100001110110001000001000001010101010001011100111111222121221212111212211212222212221112112122112121111122212212211122211111111111111111111111111", "positions_angstrom": [[0.382, 1.584, 11.66], [1.067, 4.946, 12.283], [5.498, 1.942, 7.65], [5.575, 6.983, 11.444], [7.734, 9.657, 11.89], [3.709, 7.969, 9.777], [2.577, 6.995, 9.22], [6.046, 0.352, 13.535], [8.62, 5.064, 6.551], [3.021, 6.167, 7.857], [2.034, 1.742, 11.81], [9.405, 8.503, 13.113], [5.137, 8.226, 10.497], [6.26, 2.84, 11.428], [1.362, 0.513, 15.951], [6.405, 4.056, 14.192], [10.244, 4.512, 10.041], [2.45, 4.68, 5.648], [6.457, 4.384, 7.88], [3.416, 8.642, 6.112], [3.221, 0.674, 7.29], [8.21, 5.786, 9.138], [1.993, 8.897, 6.908], [6.089, 3.212, 6.828], [2.125, 2.637, 16.515], [8.752, 9.887, 7.173], [2.376, 6.126, 6.342], [6.188, 8.374, 7.663], [5.011, 3.895, 5.825], [3.677, 1.457, 9.714], [1.25, 4.761, 10.644], [3.176, 2.475, 10.874], [9.232, 0.253, 5.873], [8.6, 4.772, 10.324], [10.208, 9.766, 13.74], [0.744, 7.982, 7.434], [3.233, 3.182, 7.643], [9.786, 8.64, 7.345], [1.142, 7.718, 8.961], [7.53, 5.58, 7.667], [8.826, 3.444, 6.452], [0.48, 1.343, 7.491], [0.002, 1.269, 5.931], [3.533, 9.895, 5.081], [2.166, 6.026, 10.404], [3.462, 3.5, 6.044], [7.404, 2.807, 5.981], [4.726, 8.61, 7.045], [8.807, 0.345, 8.492], [3.287, 2.171, 5.137], [6.459, 5.49, 13.477], [3.953, 1.818, 8.192], [2.213, 3.574, 10.186], [2.821, 0.724, 5.684], [4.609, 3.133, 11.35], [9.991, 2.781, 5.524], [6.475, 1.287, 11.064], [9.069, 2.975, 7.994], [5.877, 6.937, 13.069], [6.768, 6.92, 7.245], [9.789, 1.638, 8.551], [0.836, 6.633, 6.504], [6.325, 10.465, 12.001], [7.237, 9.408, 6.999], [5.109, 9.573, 11.385], [10.381, 1.667, 10.091], [8.777, 5.373, 11.853], [3.229, 7.18, 5.431], [1.272, 0.677, 5.17], [1.158, 9.3, 14.29], [7.379, 3.679, 10.52], [6.178, 8.458, 9.269], [8.92, 2.244, 20.118], [3.82, 5.803, 19.9], [6.722, 7.593, 18.0], [10.135, 5.781, 23.649], [2.078, 5.787, 23.688], [7.646, 4.039, 21.88], [6.841, 2.384, 17.089], [0.93, 0.532, 23.269], [6.126, 9.449, 19.618], [10.172, 4.031, 21.692], [2.079, 9.281, 23.688], [3.654, 9.17, 20.076], [4.879, 5.793, 23.63], [9.694, 0.491, 19.314], [3.51, 9.286, 22.154], [10.029, 3.805, 19.406], [2.101, 5.537, 18.132], [5.487, 6.275, 16.104], [4.881, 2.292, 23.632], [0.757, 9.627, 19.246], [10.172, 7.533, 21.692], [4.921, 7.538, 21.671], [3.059, 5.875, 16.293], [6.174, 1.983, 18.936], [8.763, 5.789, 22.176], [5.831, 9.142, 16.012], [8.762, 2.289, 22.176], [0.93, 7.534, 23.27], [7.648, 7.541, 21.88], [6.171, 0.541, 23.264], [4.88, 9.29, 23.628], [9.445, 4.1, 16.195], [0.931, 4.033, 23.271], [2.392, 0.533, 21.87], [4.92, 4.036, 21.675], [1.568, 7.272, 18.901], [9.18, 5.756, 19.842], [8.671, 3.141, 17.77], [6.172, 4.04, 23.263], [10.47, 2.477, 15.573], [7.495, 3.613, 15.308], [7.32, 5.791, 23.693], [8.082, 5.606, 16.866], [2.394, 4.036, 21.873], [10.135, 9.289, 23.648], [5.29, 7.631, 19.506], [0.249, 4.91, 17.47], [2.081, 2.282, 23.688], [4.068, 7.862, 17.873], [6.172, 7.541, 23.26], [3.885, 9.965, 14.832], [8.914, 9.27, 20.106], [2.502, 9.142, 18.42], [4.16, 7.995, 15.74], [0.601, 1.902, 18.864], [3.511, 2.286, 22.156], [7.322, 2.292, 23.698], [7.644, 0.542, 21.882], [5.084, 4.234, 19.513], [7.319, 9.292, 23.694], [3.51, 5.788, 22.156], [2.462, 2.371, 18.449], [2.391, 7.536, 21.869], [8.762, 9.292, 22.174], [1.53, 4.116, 19.437], [5.855, 4.158, 17.474], [5.16, 1.481, 16.185], [4.919, 0.539, 21.675], [10.139, 2.283, 23.644], [10.17, 0.529, 21.689], [10.247, 7.808, 19.632], [4.994, 0.498, 19.612], [7.526, 0.819, 16.006], [9.262, 10.666, 17.412], [7.134, 7.912, 13.362], [6.443, 5.763, 19.582], [8.748, 0.238, 16.146], [7.909, 6.47, 18.258], [3.825, 2.411, 20.041], [2.236, 8.84, 16.342], [5.4, 10.594, 15.199], [9.272, 7.534, 17.996], [10.058, 2.821, 12.43], [9.988, 4.524, 12.802], [4.909, 3.972, 14.896], [3.627, 4.119, 17.982], [4.612, 4.917, 16.35], [1.621, 9.768, 15.494], [9.825, 5.032, 14.343], [10.443, 0.304, 12.496], [9.348, 10.28, 14.99], [4.569, 7.352, 13.89], [6.631, 3.035, 12.971], [3.367, 0.506, 18.288], [1.13, 1.887, 15.964], [8.089, 8.666, 12.777]]}, "run_times": ["melt and quench of 2 cells with the learned potential PET-MAD, 64 runs (168 atoms): 3,073 to 8,856 s each on 4 vCPUs (AMD EPYC, Intel Xeon).", "r²SCAN relaxation, 128 runs (168 atoms): 133 to 904 s each on 16 vCPUs (AMD EPYC, Intel Xeon).", "HSE06 single point, 4 runs (168 atoms): 426 to 1,150 s each on 16 vCPUs (AMD EPYC, Intel Xeon)."]}